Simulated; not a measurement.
{"formula": "Ru2RhAl3", "space_group": "P4/mmm", "property": "orbital make-up of the electronic states", "method": {"name": "r²SCAN, with Löwdin's projections of the states", "program": "our DFT code", "known_error": "In our tests on 61 crystals, our DFT code and VASP agreed within 0.05 eV on a centre and 1 point on a share nine times in ten, but another choice of orbitals often changes a share by 10 to 60% of itself, and typically moves a centre by 0.1 eV, or by 0.3 for an early metal's d and 0.7 for a metal's p."}, "notes": ["Our DFT code projects the states on free atoms' orbitals, made orthogonal by Löwdin's method, and our own script averages over energy, so counts and shares are approximate.", "A shell's centre is the mean energy of the middle 80% of its filled states, over all its element's atoms, and its marks are the means around their 10% and 90% points. Its count includes its share of the bonds, so a formally empty shell has one too.", "Energies are from the Fermi level, and states are counted down to −12 eV, or −17 for Al 3p. A shell may have gaps between its marks, so its centre is a mean and needn't be a level. Weight in a distant band can pull a mark far out, and the centre too.", "Densities of states are of both spins, and are converged to about 5%, except beside narrow peaks and in dips. Those at the Fermi level are averaged over about 0.1 eV, so beside a steep edge they take in its tail.", "The rest of the states lies in shells that aren't named, such as most elements' outer s, or in no orbital, as between the atoms. Most metals' empty p shells aren't projected on, so their neighbours' counts and shares take in part of that weight."], "caution": "The crystal's structure or ground state is in some doubt; see the notes after the results.", "values": {"filled_shells": {"Ru 4d": {"electrons_per_atom": 7.6, "centre_eV": -2.11, "lower_mark_eV": -4.9, "upper_mark_eV": -0.4}, "Rh 4d": {"electrons_per_atom": 8.5, "centre_eV": -2.83, "lower_mark_eV": -5.2, "upper_mark_eV": -1.2}, "Al 3p": {"electrons_per_atom": 2.0, "centre_eV": -3.83, "lower_mark_eV": -7.2, "upper_mark_eV": -1.0}}, "states_at_the_fermi_level_per_eV_per_atom": 0.61, "mean_states_per_eV_per_atom_in_ranges_from_the_fermi_level": {"−1.5 to 0 eV": 1.02, "−0.3 to 0 eV": 0.75, "0 to 0.3 eV": 0.42, "0 to 1.5 eV": 0.23}, "shares_at_the_fermi_level_percent": {"Ru 4d": 73, "Al 3p": 12, "Rh 4d": 11, "the rest": 5}, "states_at_the_fermi_level_per_eV_per_atom_of_its_element": {"Ru 4d": 1.33, "Rh 4d": 0.39, "Al 3p": 0.14}}, "structure": {"cell": {"a": 2.977, "c": 8.959}, "sites": [["Ru", "2g", 0, 0, 0.333], ["Rh", "1a", 0, 0, 0], ["Al", "1d", 0.5, 0.5, 0.5], ["Al", "2h", 0.5, 0.5, 0.1709]], "relaxed_in": "r²SCAN", "starting_structure": "a calculated one from the Open Quantum Materials Database"}, "ground_state": {"method": "r²SCAN", "program": "our DFT code", "energy_above_hull_meV_per_atom": 13, "magnetic_order": "none"}, "notes_on_the_results": {"notes": ["Within 1.5 eV of the Fermi level the density of states, per eV and atom and averaged over about 0.1 eV, is highest (1.32) at −1.15 eV. It stays above half of that from −2.53 to −0.03 eV, which reaches beyond those 1.5 eV. Within 1.5 eV of the Fermi level it is lowest (0.16) at +0.65 eV.", "The remaining notes are on the crystal's structure and ground state.", "Another structure of this formula, one built by analogy with a form of LiRu₂Al₃, in space group Cmmm, lies 6 meV per atom below the crystal."]}, "run_times": {"this_property": ["Our DFT code, r²SCAN single point with density of states (6 atoms, 576 k-points, 3,872-point k-mesh for the density of states): 26 s on 4 vCPUs (AMD EPYC)."]}}